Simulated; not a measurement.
{"formula": "TiC", "space_group": "Fm-3m", "property": "dilute substitutional solute", "of": {"solute": "As"}, "method": {"name": "r²SCAN supercell, relaxed in a fixed cell and corrected for its strain", "program": "dft", "known_error": "In pure non-magnetic metals, plain r²SCAN missed 22 measured heats of solution by 0.13 eV on average and up to 0.5, 32 changes of volume by 0.6 Å³ and up to 3.8, with transition metals' the worst, and 18 bindings with a vacancy by 0.07 eV and up to 0.2, and all three heats at saturation were 0.3 to 0.7 eV too high; no compound was checked."}, "notes": ["One atom of As took the place of one of C or Ti in a supercell of 72 atoms that repeats every 9.7 Å, and the atoms were relaxed in the fixed cell. Each of two unlike sites was calculated.", "No site between the atoms was calculated. Each relaxation kept its starting symmetry, so a lower form with less would have been missed. Zero-point motion and the entropy of vibrations are left out."], "caution": "Some of these results are doubtful; see the notes after them.", "values": {"replaces": "C", "heat_of_solution_from_its_element_eV": 1.43, "chemical_potential_of_the_replaced_atom_for_that_heat_from_its_element_eV": -0.93, "heat_of_solution_at_saturation_eV": 2.55, "change_of_volume_Å3_per_solute_atom": 13.1, "strongest_binding_with_a_neighbouring_vacancy_eV": 0.11, "that_vacancy_is_of": "C"}, "structure": {"cell": {"a": 4.328}, "sites": [["Ti", "4a", 0, 0, 0], ["C", "4b", 0.5, 0.5, 0.5]], "relaxed_in": "r²SCAN", "starting_structure": "a measured one from the Crystallography Open Database"}, "ground_state": {"method": "r²SCAN", "program": "dft", "energy_above_hull_meV_per_atom": 0, "magnetic_order": "none"}, "notes_on_the_results": {"notes": ["Its heat of solution on C is 1.43 eV, counted from black As (space group Cmce, not its usual form). That is for the growth of the host that favours the solute most, with a chemical potential, counted from the element at 0 K, of −0.93 eV for C, in equilibrium with solid Ti₆C₅ from Alexandria. It would be 5.34 eV on Ti, in the growth that favours each. So those differences aren't site preferences. In a growth in which the host is poorest in C, the As prefers the site of C to that of Ti by 4.84 eV. In a growth in which the host is poorest in Ti, the As prefers the site of C to that of Ti by 2.98 eV. At saturation the heat on C is 2.55 eV, with chemical potentials, counted from the elements at 0 K, of −0.19 eV for As and 0.00 eV for C, in equilibrium with solid Ti₃C₂As from OQMD. That heat depends on how stable solid Ti₃C₂As really is, for which only a predicted structure was used. The higher that is, the less dissolves.", "Relaxing moves the nearest atoms: 6 Ti by 0.17 Å outwards on average. By the cell's stress and the host's bulk modulus, each atom of As would swell the crystal by 13.1 Å³, or 129% of a mean atom's volume. For the fixed cell's strain, 0.13 eV has been taken off its energy there. For so large a misfit, larger cells changed the heats by up to 0.2 eV in our tests. No moment was put on the solute.", "Its binding energy with a vacancy of C at 3.06 Å is 0.11 eV, so they attract. There the As, which is on C, moves 0.06 Å towards the empty site. That is counted from the solute and the vacancy in cells of their own, with every cell corrected for its strain. A lone vacancy takes −0.22 eV on C and 8.36 eV on Ti, in the growth for which the heat of solution is given.", "With a vacancy of Ti at 2.16 Å, the As moves over half way into the empty site, and the cell lies 4.96 eV under the two apart. That can part into other defects than those two, so it isn't counted as a binding, though it may be bound."]}, "run_times": {"this_property": ["Choice of a supercell: 4 s on 16 vCPUs (Intel Xeon).", "r²SCAN single point, 3 runs (2 atoms, 7,776 k-points): 40 to 48 s each on 4 vCPUs, summing to 2.3 min.", "r²SCAN single point, 12 runs: from 24 s (72 atoms, 3×3×3 k-mesh, spin-polarised) to 4.8 min (71 atoms, 6×6×6 k-mesh) on 16 vCPUs (AMD EPYC), summing to 20 min.", "r²SCAN relaxation in a fixed cell, 12 runs (3×3×3 k-mesh): from 17 s (72 atoms, 4 steps) to 3.4 min (71 atoms, 16 steps) on 16 vCPUs, summing to 11 min.", "Together these used 8.5 vCPU-hours.", "Its runs, timed or not, include those on the perfect crystal, but not any shared ones behind its elements' energies and its competing phases."]}}